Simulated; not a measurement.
{"formula": "Na2TcH9", "space_group": "P-62m", "property": "refractive index and optical absorption", "method": {"name": "r²SCAN by independent particles, moved to HSE06's gap, without excitons, local fields, phonons or spin–orbit coupling", "program": "dft", "known_error": "In our tests on 54 crystals with direct gaps over 1.2 eV, it missed the refractive index measured below the gap by 3% on average, while Abbe numbers were about a quarter too high, and absorption near the edge was often only half the measured."}, "notes": ["The remaining notes are on the crystal's structure and ground state.", "The gap in r²SCAN is typically 20 to 30% too narrow, by our tests."], "values": {"refractive_index_at_long_wavelengths": 1.83, "electronic_permittivity": 3.35, "refractive_index_at_589_nm": 1.87, "birefringence_at_long_wavelengths": 0.002, "birefringence_at_589_nm": 0.001, "abbe_number": 33, "onset_of_direct_absorption_at_1_per_μm_eV": 5.89, "onset_above_band_gap_eV": 0.28, "onset_of_direct_absorption_at_10_per_μm_eV": 6.04, "direct_absorption_at_589_nm_per_μm": 0, "efficiency_of_an_ideal_solar_cell_0.5_μm_thick_by_direct_absorption_percent": 0.0}, "structure": {"cell": {"a": 8.637, "c": 5.068}, "sites": [["Na", "3f", 0.3992, 0, 0], ["Na", "3g", 0.7341, 0, 0.5], ["Tc", "1a", 0, 0, 0], ["Tc", "2d", "1/3", "2/3", 0.5], ["H", "3f", 0.8092, 0, 0], ["H", "6i", 0.1386, 0, 0.2319], ["H", "6k", 0.1394, 0.4805, 0.5], ["H", "12l", 0.2007, 0.673, 0.2626]], "relaxed_in": "r²SCAN", "starting_structure": "a guess, made by putting other elements into another crystal's structure, and relaxing or resizing it with learned potentials"}, "ground_state": {"method": "r²SCAN", "program": "dft", "energy_above_hull_meV_per_atom": 0, "magnetic_order": "none"}, "notes_on_the_results": {"notes": ["Every transition is moved up by 0.71 eV, which makes the least direct gap 5.61 eV, as in HSE06. That is also its band gap.", "The transition across r²SCAN's least direct gap, at H, is forbidden or nearly so: its Kane energy 2|p|²/m is under 0.01 eV. The first transition at that point whose mean Kane energy is 1 eV or more lies 0.87 eV higher.", "The polarisations' onsets lie close together: their spread, from where one reaches 1 per μm to where all do, is 0.02 eV.", "Up to 13 eV, the mean ε₂, smoothed by 0.1 eV, has peaks of 7.9 at 8.1 eV, 3.5 at 11.4 eV and 3.0 at 12.6 eV.", "The onsets share the error of HSE06's gap. In our tests on crystals other than halides to which it gave 4 to 6 eV, HSE06 missed 14 measured band gaps by 0.4 eV on average, nearly always too narrow, and 28 edges of absorption by as much, either way."]}, "run_times": {"this_property": ["HSE06 single point with band energies (36 atoms, 36 k-points, bands at 2 k-points): 39 s on 16 vCPUs (Intel Xeon).", "r²SCAN single point with independent-particle optics (36 atoms, 96 k-points, 161 bands, k·p interpolation between the k-points): 2.3 min on 4 vCPUs (Intel Xeon).", "r²SCAN single point with independent-particle optics (36 atoms, 96 k-points, 1 k-point for the optics, 72 empty bands): 55 s on 4 vCPUs (Intel Xeon).", "Together these used 23 vCPU-minutes."]}}